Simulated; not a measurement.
{"formula": "AgBi2F12", "space_group": "P-1", "property": "orbital make-up of the electronic states", "method": {"name": "r²SCAN+rVV10, with Löwdin's projections of the states", "program": "our DFT code", "known_error": "In our tests on 61 crystals, our DFT code and VASP agreed within 0.05 eV on a centre and 1 point on a share nine times in ten, but another choice of orbitals often changes a share by 10 to 60% of itself, and typically moves a centre by 0.1 eV, or by 0.3 for an early metal's d and 0.7 for a metal's p."}, "notes": ["Our DFT code projects the states on free atoms' orbitals, made orthogonal by Löwdin's method, and our own script averages over energy, so counts and shares are approximate.", "A shell's centre is the mean energy of the middle 80% of its filled states, over all its element's atoms, and its marks are the means around their 10% and 90% points. Its count includes its share of the bonds, so a formally empty shell has one too.", "What a shell has below the lowest energy that is counted, as in the 2s bands of N, O and F, is left out, so its count can be short.", "Energies are from the valence-band top, and states are counted down to −12 eV, or −17 for Bi 6s. A shell may have gaps between its marks, so its centre is a mean and needn't be a level. Weight in a distant band can pull a mark far out, and the centre too.", "The shares of the highest filled and the lowest empty state are means over any states that are degenerate with them. Those within 0.3 eV can differ, since a flatter band nearby can outweigh that state.", "The rest of the states lies in shells that aren't named, such as most elements' outer s, or in no orbital, as between the atoms. Most metals' empty p shells aren't projected on, so their neighbours' counts and shares take in part of that weight.", "These states are calculated without spin–orbit coupling, which would split Bi 6p.", "The remaining notes are on the crystal's structure and ground state.", "Without a U, the gap in r²SCAN+rVV10 of a compound with moments on an open d shell can be several times too narrow.", "r²SCAN+rVV10 can choose the wrong magnetic order, or give one to a crystal that really has none."], "structure": {"cell": {"a": 5.022, "b": 5.487, "c": 8.683, "alpha": 76.92, "beta": 89.77, "gamma": 66.97}, "sites": [["Ag", "1a", 0, 0, 0], ["Bi", "2i", 0.2297, 0.5286, 0.719], ["F", "2i", 0.1843, 0.2378, 0.2784], ["F", "2i", 0.1663, 0.2659, 0.6169], ["F", "2i", 0.1941, 0.2817, 0.9347], ["F", "2i", 0.2968, 0.7497, 0.8711], ["F", "2i", 0.3142, 0.7602, 0.5342], ["F", "2i", 0.3459, 0.7023, 0.2204]], "relaxed_in": "r²SCAN+rVV10", "starting_structure": "a measured one from the Crystallography Open Database"}, "values": {"filled_shells": {"Ag 4d": {"electrons_per_atom": 9.2, "centre_eV": -2.12, "lower_mark_eV": -4.7, "upper_mark_eV": -0.3}, "Bi 6s": {"electrons_per_atom": 0.9, "centre_eV": -8.84, "lower_mark_eV": -8.9, "upper_mark_eV": -8.0}, "Bi 6p": {"electrons_per_atom": 0.8, "centre_eV": -4.23, "lower_mark_eV": -5.1, "upper_mark_eV": -2.4}, "F 2p": {"electrons_per_atom": 5.5, "centre_eV": -2.5, "lower_mark_eV": -4.7, "upper_mark_eV": -1.3}}, "shares_within_0.3_eV_of_the_valence_band_top_percent": {"Ag 4d": 56, "F 2p": 41, "Bi 6s": 1, "the rest": 3}, "shares_within_0.3_eV_of_the_conduction_band_bottom_percent": {"Ag 4d": 59, "F 2p": 36, "Bi 6s": 2, "Bi 6p": 1, "the rest": 3}, "shares_of_the_highest_filled_state_percent": {"Ag 4d": 61, "F 2p": 36, "the rest": 3}, "shares_of_the_lowest_empty_state_percent": {"Ag 4d": 58, "F 2p": 36, "Bi 6s": 3, "Bi 6p": 1, "the rest": 3}}, "ground_state": {"method": "r²SCAN+rVV10", "program": "our DFT code", "energy_above_hull_meV_per_atom": 0, "magnetic_order": "antiferromagnetic"}, "notes_on_the_results": {"notes": ["The remaining notes are on the crystal's structure and ground state.", "Its volume ends 6% smaller than in the measured structure from which it began. The calculation leaves out thermal and zero-point expansion."]}, "run_times": {"this_property": ["Our DFT code, r²SCAN+rVV10 single point with density of states (30 atoms, 45 k-points, 490-point k-mesh for the density of states, spin-polarised): 86 s on 16 vCPUs (AMD EPYC)."]}}